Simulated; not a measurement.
{"formula": "CaAg2InCl8", "space_group": "P2/m", "property": "magnetic ground state among collinear orders", "method": {"name": "r²SCAN+rVV10", "program": "dft", "known_error": "On insulators without a U in our tests, it told rightly whether a magnet has a net moment or is an antiferromagnet in 124 of 135, missed measured ordered moments by 0.4 μB on average, and gave an order to 9 of 22 that really have none. Its competing phases and elements may have used any of our builds. Put on one zero, their energies agreed within 0.13 meV per atom in nine of ten, but about one magnetic run in fifty ended in another state."}, "notes": ["The moments are spins alone, and a site's is that within a sphere whose radius is about 0.4 of its atom's shortest bond.", "A label such as Cl1 counts that element's sites, in the structure's order."], "caution": "Some of these results are doubtful; see the notes after them.", "values": {"magnetic_order": "antiferromagnetic", "kind_of_order_is_decided_in_this_method": true, "net_moment_μB_per_formula_unit": 0.0, "site_moments_μB": {"Ag": [0.19, -0.19], "Cl1": [0.11, -0.11]}, "list_of_orders": [{"order": "the ground state's order (spins opposed in all of the Ag–Ag pairs at 3.80 Å, none at 6.07 Å and all at 6.42 Å)", "energy_meV_per_magnetic_atom": -9.7}, {"order": "spins opposed in all of the Ag–Ag pairs at 3.80 Å, all at 6.07 Å and all at 6.42 Å", "energy_meV_per_magnetic_atom": -9.6}, {"order": "spins opposed in all of the Ag–Ag pairs at 3.80 Å, all at 6.07 Å and none at 6.42 Å", "energy_meV_per_magnetic_atom": -9.6}, {"order": "spins opposed in all of the Ag–Ag pairs at 3.80 Å, none at 6.07 Å and none at 6.42 Å", "energy_meV_per_magnetic_atom": -9.2}, {"order": "parallel spins", "energy_meV_per_magnetic_atom": 0}]}, "structure": {"cell": {"a": 6.068, "b": 7.76, "c": 6.42, "beta": 94.41}, "sites": [["Ag", "2i", 0, 0.255, 0], ["Ca", "1g", 0.5, 0, 0.5], ["In", "1h", 0.5, 0.5, 0.5], ["Cl", "2m", 0.2323, 0, 0.1417], ["Cl", "2n", 0.2469, 0.5, 0.1545], ["Cl", "4o", 0.2678, 0.2689, 0.6458]], "relaxed_in": "r²SCAN+rVV10", "starting_structure": "a calculated one from the Alexandria database"}, "ground_state": {"method": "r²SCAN+rVV10", "program": "dft", "energy_above_hull_meV_per_atom": 37}, "notes_on_the_results": {"notes": ["By their coarse meshes of k-points, the list's energies can be several meV off.", "The crystal's strongest bonds, judged by their lengths, formed layers before its relaxation, and now form a three-dimensional network.", "Spins are opposed in all of the Ag–Ag pairs at 3.80 Å and in none at 3.96 Å. The spins form (011) layers 2.5 Å apart, two up and two down.", "This is the lowest state found from 17 collinear starts. The list's distances and energies, per Ag, are from rougher runs with fewer k-points, on the structure relaxed from parallel spins. With the full k-points, and relaxed only where that promised a gain, this state lies 9.5 meV per Ag below parallel spins. Relaxing this order promised next to no gain, so its structure is the one to which the parallel start relaxed. The list leaves out further states, from +0.1 up.", "In r²SCAN+rVV10, a gap as narrow as this crystal's is often half the real one, or less."]}}